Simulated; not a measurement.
{"formula": "YCoGe", "space_group": "Pnma", "property": "vacancy", "of": {"defect": "Ge vacancy", "charge": 0}, "method": {"name": "r²SCAN supercell, relaxed in a fixed cell", "program": "dft", "known_error": "In 25 pure metals the vacancy's energy was 0.3 eV from the measured one on average and up to 1.1 eV off; no alloy or metallic compound was checked, and of magnetic compounds only two oxides, whose O vacancies were 0.3 and 0.9 eV too high."}, "notes": ["It is in an antiferromagnetic supercell of 48 atoms that repeats every 10.1 Å.", "In the compound the chemical potential of Ge is at most its element's, and wherever it is lower, the vacancy costs less by as much.", "The remaining notes are on the crystal's structure and ground state.", "A real form can lie above another if it is made at high pressure or temperature. DFT can also misrank two forms, as r²SCAN puts rutile above anatase, and hcp Co above bcc.", "r²SCAN puts the magnetic metals Cr, Fe and Co too low in energy beside many of their compounds, so one that has been made can seem unstable, most of all where that element is among its competing phases.", "A non-collinear magnetic order, of which none was calculated, may be lower.", "r²SCAN can give a metal moments that are too large, or that the real one lacks, and can choose the wrong order."], "caution": "The crystal's structure or ground state is in some doubt; see the notes after the results.", "structure": {"cell": {"a": 6.978, "b": 4.244, "c": 7.235}, "sites": [["Y", "4c", 0.0136, 0.25, 0.2017], ["Co", "4c", 0.3448, 0.25, 0.9374], ["Ge", "4c", 0.2041, 0.25, 0.6003]], "relaxed_in": "r²SCAN", "starting_structure": "a calculated one from the Materials Project"}, "values": {"formation_energy_with_its_atom_put_in_its_element_eV": 3.58, "the_same_with_no_atom_moved_eV": 3.9, "element_as": "Ge (space group Fd-3m)", "change_of_net_moment_muB": 0.7}, "ground_state": {"method": "r²SCAN", "program": "dft", "energy_above_hull_meV_per_atom": 26, "magnetic_order": "antiferromagnetic"}, "notes_on_the_results": {"notes": ["Relaxing moves the nearest atoms: 4 Co by 0.21 Å outwards on average.", "A learned potential (PET-OMat) gave DFT its first guess, and found no other low minimum by pushing the atoms around this vacancy.", "The remaining notes are on the crystal's structure and ground state.", "Another structure of this formula, one built by analogy with a form of CeCoGe, in space group P4/nmm, lies 19 meV per atom below the crystal.", "In its magnetic order, a distortion strains the crystal by up to 0.4% and shifts atoms by up to 0.02 Å, which is averaged out in the structure that is given."]}, "run_times": {"this_property": ["The learned potential PET-OMat, relaxations of a supercell with a vacancy (47 atoms, 1 defect position): 23 s on 16 vCPUs (AMD EPYC).", "r²SCAN relaxation in a fixed cell, 2 runs (16 k-points, spin-polarised): 2.5 min (48 atoms, 4 steps) and 5.0 min (47 atoms, 5 steps) on 16 vCPUs (Intel Xeon).", "r²SCAN single point (24 atoms, 336 k-points, spin-polarised): 6 s on one H100 GPU.", "r²SCAN single point (24 atoms, 32 k-points, spin-polarised): 1.9 min on 4 vCPUs (AMD EPYC 7R43).", "r²SCAN single point, 2 runs (47 atoms, spin-polarised): 2.7 min (16 k-points) and 13 min (168 k-points) on 16 vCPUs (Intel Xeon).", "Together these used 6.5 vCPU-hours and 6 s of an H100.", "Its runs, timed or not, include those on the perfect crystal, but not any shared ones behind its element's energy."]}}